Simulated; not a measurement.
{"formula": "Co8FeS8", "space_group": "Fm-3m", "property": "magnetocrystalline anisotropy and orbital moments", "method": {"name": "r²SCAN with spin–orbit coupling, by second variation with a local stand-in for r²SCAN's exchange–correlation kernel in the spins' response", "program": "dft", "known_error": "We haven't tested its orbital moments against measurements."}, "notes": ["In the calculated order, spins are parallel out to 3.45 Å, and opposed in all of the Co–Fe pairs at 4.02 Å and in none of the Co–Co pairs at 4.19 Å. The real crystal's pattern can be another.", "Orbital moments are means over a site's atoms, within atomic spheres, in second variation, and positive where parallel to the atom's spin.", "The finest k-mesh has 216 points, with 130 empty bands and a smearing of 0.1 eV."], "caution": "The crystal's structure or ground state is in some doubt; see the notes after the results.", "structure": {"cell": {"a": 9.692}, "sites": [["Co", "32f", 0.3743, 0.3743, 0.3743], ["Fe", "4a", 0, 0, 0], ["S", "8c", 0.25, 0.25, 0.25], ["S", "24e", 0.2356, 0, 0]], "relaxed_in": "r²SCAN", "starting_structure": "a calculated one from the Materials Project"}, "values": {"anisotropy_constant_MJ_per_m3": null, "spin_magnetisation_T": 0.05, "orbital_moments_μB": {"spins along a": {"Co": 0.008, "Fe": 0.003}}}, "ground_state": {"method": "r²SCAN", "program": "dft", "energy_above_hull_meV_per_atom": 76, "magnetic_order": "ferrimagnetic", "kind_of_order_is_decided_in_this_method": false}, "notes_on_the_results": {"notes": ["Spin–orbit coupling is added to the collinear state by second variation. In r²SCAN the spin moments within atomic spheres are Co 0.15, Fe −0.19 μB.", "The crystal and its order are cubic, so to second order in the coupling no direction is favoured. The fourth-order constant that is left isn't calculated. In a metal it is usually some hundredths of a MJ/m³, but can be much more where an atom has a large orbital moment.", "The remaining notes are on the crystal's structure and ground state.", "The magnetic order is undecided, since the lowest states are too close to rank with confidence. DFT often gives a metal weak moments that the real one lacks, so this one's may not be real."]}, "run_times": {"this_property": ["r²SCAN single point with force-theorem magnetic anisotropy (17 atoms, 6×6×6 k-mesh, spin-polarised): 31 s on 16 vCPUs (AMD EPYC)."]}}